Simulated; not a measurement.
{"formula": "PdInBi", "space_group": "Cmcm", "property": "optical response and colour of a metal", "method": {"name": "r²SCAN+rVV10", "program": "dft", "known_error": "In our tests on 21 metals, its reflectance near 633 nm missed the measured one by 4 percentage points in the median, but by 19 to 28 in copper, TiN and AuAl₂, and in an earlier test by 38 in VN."}, "notes": ["The spectrum is that of independent particles, without local fields or spin–orbit coupling. The free electrons' damping isn't calculated, but taken as 0.1 eV. The transitions between bands are smeared by 0.1 eV, and their lifetimes, which would smooth peaks and dips, are left out.", "A reflectance is a flat surface's at normal incidence, and the colour is that of its mirror reflection in daylight. They and ε are means over polarisations. The film is free-standing and has that mean ε, and the sunlight is AM1.5G. The sphere is far smaller than the wavelength, and a value for a range is a mean over photon energy.", "Local fields would change ε most for light polarised perpendicular to its layers.", "The lowest plasmon is taken as the first energy at which ε₁ rises through zero with an ε₂ under 2, or under 5 if that zero is sharp. The strongest peak of energy loss can lie far higher. Over 8 eV ε₁ often grazes zero, so the plasmon can be many eV wide, and another zero could have counted. Its energy hasn't been tested against measurement."], "structure": {"cell": {"a": 3.329, "b": 18.862, "c": 4.434}, "sites": [["Pd", "4c", 0, 0.0545, 0.25], ["In", "4c", 0, 0.4327, 0.25], ["Bi", "4c", 0, 0.6842, 0.25]], "relaxed_in": "r²SCAN+rVV10", "starting_structure": "a calculated one from the Alexandria database"}, "values": {"unscreened_plasma_energy_of_free_electrons_eV": 5.18, "least_unscreened_plasma_energy_over_polarisations_eV": 4.23, "polarisation_of_plasmon_and_onset": "along c", "lowest_plasmon_eV": 12.79, "interband_onset_eV": null, "reflectance_percent": {"450 nm": 62, "550 nm": 64, "633 nm": 66, "650 nm": 66}, "permittivity_at_633_nm": {"ε1": -10, "ε2": 24}, "interband_ε2": {"0.5 eV": 40, "0.75 eV": 33, "1 eV": 36, "1.25 eV": 29, "1.5 eV": 30, "2 eV": 23, "3 eV": 9.9, "5 eV": 6.9}, "plasmonic_quality_−ε1/ε2_at_633_nm": 0.42, "colour_CIELAB": {"L*": 84, "a*": -1, "b*": 2, "C*": 2}, "sunlight_absorbed_by_an_opaque_piece_percent": 35, "daylight_through_a_10_nm_film_percent": 20, "width_of_hyperbolic_range_eV": 0.0, "absorption_of_a_small_sphere_in_water_um2_per_um3": {"400 to 700 nm": 17, "700 to 1350 nm": 4.2}, "mean_interband_ε2_from_800_to_2500_nm": 33}, "ground_state": {"method": "r²SCAN+rVV10", "program": "dft", "energy_above_hull_meV_per_atom": 67, "magnetic_order": "none"}, "notes_on_the_results": {"notes": ["The free electrons' plasma energy is 5.18 eV (5.2 along a, 4.2 along b and 5.9 along c). The plasmon is given for light polarised along c, where the crystal conducts best. That polarisation's ε₁ first rises through zero at 3.69 eV, but with an ε₂ of 7.4 that is too damped to count as a plasmon. The lowest zero that is sharp, or has little loss, is the plasmon at 12.79 eV.", "For light polarised along c, the ε₂ of the transitions between bands is already over 1 at 0.3 eV, the lowest energy that is looked at, so no onset is given. A clear window, in which it stays under 1 just above the plasmon, is looked for only where the plasmon lies under 5 eV.", "At 633 nm, depending on the polarisation, it reflects 63% along a, 67% along b and 68% along c, a contrast of 6 points by the unrounded values.", "The absorption of a small sphere of it in water has no strong, clear peak between 0.5 and 5 eV, but rises to 75 μm² per μm³ by 5 eV. The sphere's plasmon needs ε₁ near −3.5 and a small ε₂.", "From 1.23 eV to 1.77 eV, ε₁ is negative for one polarisation and positive for another, and that is the widest of several such stretches. But to count as hyperbolic it has to be larger in size than ε₂ in both, and no such range is 0.05 eV wide. Within that stretch it comes nearest at 1.61 eV, where ε is −11 + 32i along a, 13 + 37i along b and −7.1 + 29i along c."]}, "run_times": {"this_property": ["r²SCAN+rVV10 single point with independent-particle optics (6 atoms, 450 k-points, 225-point k-mesh for the optics, 98 bands, k·p interpolation between the k-points): 86 s on 4 vCPUs (Intel Xeon)."]}}